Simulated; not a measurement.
{"material": "amorphous Ge₂₇Sb₁₉Se₅₄", "family": "infrared chalcogenide glasses", "design": {"base": "Se", "second": "Ge", "second_percent": 27, "third": "Sb", "third_percent": 19, "fourth": null, "fourth_percent": 0}, "nominal_atomic_percent": {"Ge": 27.0, "Sb": 19.0, "Se": 54.0}, "method": "One cell of this glass, which learned potentials quenched from the melt and DFT then relaxed. One cell's values scatter about the glass's. The melts were cooled under a load, which was chosen to bring six trial glasses near their measured densities. So fast a quench leaves more disorder than a real glass has, and the composition may really crystallise or unmix. VASP then calculated the cells in r²SCAN+rVV10 at one k-point, without spin. A cell counts as relaxed if no force is over 0.15 eV/Å. A learned potential proposes how the ions follow a strain or a field, and directions in which it slides are pinned. That can leave one cell's modulus a fifth too high. The moduli are Voigt's averages, an upper bound. Neighbours are counted within 0.4 Å of the sum of their covalent radii but not across four-membered rings, and their means are over the atoms. The mean bond length averages each kind of bond's median. The formation energy is from the elements' crystals and molecules, whose runs had their own cutoff and k-meshes, with no correction. The electrons' responses are plain r²SCAN's. The spectrum is of independent electrons on a finer mesh, with the empty bands raised by HSE06's shift. Tauc's line is fitted where α is 100,000 to 400,000 per cm. The index is at 1550 nm, from that spectrum alone. The index leaves out the defects' absorption, below the Tauc gap or under 0.25 eV in r²SCAN. A nearly gapless cell's index can be a fifth from the others'.", "check_against_measurements": {"summary": "Against measurements on chalcogenide films and glasses, this method's mean error, and its root-mean-square error in a change, were: density 3% low and 4% (32 cases, and 1 with no value); Young's modulus 14% low and 20% (32 cases); index 7% high and 11% (18 cases); dielectric constant κ 4% high and 24% (8 cases, and 2 with no value); Tauc gap 22% low and 29% (27 cases). Over amorphous materials of all sorts, they were 1% high and 2% for 50 bond lengths, and 1% high and 13% for 53 coordination numbers. Between like materials the Tauc gap did no better than predicting no change. There were too few cases to judge dielectric constant κ. No formation energy or thermal conductivity was compared.", "properties": {"density": {"bar": "met", "least_change_taken_as_resolved": "10%"}, "Young's modulus": {"bar": "missed, with an error in a change of 20%, against a bar of 13% and 44% for predicting no change", "least_change_taken_as_resolved": "22%"}, "refractive index": {"bar": "missed, with an error in a change of 11%, against a bar of 3.5% and 22% for predicting no change", "least_change_taken_as_resolved": "13%"}, "mean bond length": {"bar": "missed, with an error in a change of 2.7% among films, against a bar of 2% and 22% for predicting no change", "least_change_taken_as_resolved": "4%"}, "mean coordination number": {"bar": "missed, with an error in a change of 13% (15% among films), against a bar of 10% and 69% for predicting no change", "least_change_taken_as_resolved": "17%"}}, "failed": {"Tauc gap, between like materials": "an error in a change of 29%, against a bar of 9% and 24% for predicting no change"}}, "atoms_in_the_cell": {"Ge": 28, "Sb": 20, "Se": 56}, "density_g_per_cm3": 4.86, "youngs_modulus_gpa": 23.499, "mean_coordination": 2.769, "mean_bond_length_angstrom": 2.548, "formation_energy_ev_per_atom": -0.135, "static_dielectric_constant": 18.745, "refractive_index": 3.416, "tauc_gap_ev": 1.007, "bulk_modulus_gpa": 19.054, "shear_modulus_gpa": 9.077, "electronic_dielectric_constant": 10.682, "hse06_gap_between_levels_at_gamma_ev": 0.951, "failures": [], "structure_from_the_learned_potential": {"cubic_cell_side_angstrom": 14.454, "positions_angstrom": {"Ge": [[10.003, 0.358, 6.384], [4.706, 7.282, 13.966], [11.302, 1.806, 8.748], [6.719, 7.13, 3.164], [3.39, 10.063, 6.946], [1.188, 2.414, 4.471], [5.872, 14.146, 1.922], [8.319, 11.367, 13.64], [4.67, 1.401, 13.305], [2.091, 8.434, 1.71], [11.441, 11.063, 2.442], [8.198, 6.414, 10.276], [3.002, 13.982, 5.036], [12.687, 13.886, 3.638], [4.6, 7.982, 6.185], [6.86, 4.115, 12.282], [11.272, 2.878, 3.424], [1.445, 8.181, 12.763], [9.22, 4.491, 4.319], [8.905, 9.288, 0.678], [2.854, 12.454, 2.414], [13.249, 1.381, 11.576], [1.411, 11.085, 10.524], [9.367, 9.017, 10.856], [12.232, 3.583, 6.13], [14.408, 9.829, 3.334], [2.132, 0.262, 11.296], [2.619, 9.445, 9.155]], "Sb": [[4.046, 13.658, 7.518], [11.668, 7.466, 3.803], [4.105, 3.635, 10.037], [13.963, 10.157, 7.391], [12.37, 7.059, 10.789], [6.928, 1.782, 4.876], [5.959, 10.865, 2.892], [4.54, 8.044, 10.33], [0.894, 4.382, 13.839], [14.266, 14.028, 0.489], [9.497, 12.523, 9.828], [10.248, 5.343, 13.238], [5.064, 5.046, 3.498], [0.441, 1.344, 9.401], [6.52, 0.805, 7.584], [6.067, 11.302, 10.342], [8.16, 2.465, 1.2], [0.142, 4.805, 2.177], [4.073, 1.943, 4.392], [2.096, 4.939, 7.537]], "Se": [[1.482, 10.951, 5.846], [9.463, 2.478, 7.373], [3.158, 9.347, 14.014], [4.415, 1.55, 1.784], [12.743, 3.63, 8.594], [8.341, 2.487, 13.012], [4.669, 3.926, 13.143], [6.945, 4.456, 5.521], [13.867, 2.318, 2.738], [10.896, 1.162, 10.971], [8.178, 10.357, 8.958], [7.372, 13.521, 10.907], [14.409, 9.82, 11.98], [6.717, 8.57, 5.119], [3.768, 2.964, 7.426], [7.714, 6.31, 12.818], [10.785, 5.69, 5.881], [12.41, 11.525, 4.573], [1.046, 11.816, 0.805], [6.63, 10.018, 12.499], [10.408, 5.142, 10.595], [10.708, 2.38, 1.078], [7.086, 3.993, 9.944], [6.428, 8.559, 1.186], [2.61, 6.571, 11.428], [0.808, 0.44, 5.765], [13.049, 3.31, 13.051], [3.454, 10.114, 3.276], [14.241, 12.138, 9.188], [13.644, 13.615, 12.47], [6.028, 13.358, 4.115], [4.9, 12.276, 0.759], [5.243, 6.757, 8.176], [8.842, 6.238, 2.585], [11.707, 13.17, 1.292], [10.313, 0.368, 4.043], [11.267, 8.728, 9.237], [11.164, 7.781, 13.009], [9.174, 10.474, 2.829], [13.992, 7.867, 4.818], [12.055, 5.496, 2.064], [5.286, 11.442, 6.871], [0.728, 8.151, 8.532], [4.415, 1.108, 10.641], [7.997, 14.348, 0.967], [1.317, 3.734, 10.049], [12.619, 9.243, 1.543], [0.014, 6.915, 14.131], [0.241, 4.399, 5.737], [12.051, 14.364, 7.491], [3.381, 6.286, 1.347], [2.15, 1.282, 13.476], [3.329, 6.348, 4.951], [8.263, 13.327, 7.043], [10.247, 11.075, 12.053], [2.944, 12.467, 11.709]]}}, "structure_relaxed_by_dft": {"cubic_cell_side_angstrom": 14.483, "positions_angstrom": {"Ge": [[10.066, 0.246, 6.33], [4.285, 6.973, 13.585], [11.258, 1.727, 8.787], [6.754, 7.189, 3.074], [3.361, 10.018, 6.908], [1.199, 2.26, 4.564], [5.742, 14.251, 1.929], [8.022, 11.479, 13.664], [4.782, 1.355, 13.256], [2.1, 8.278, 1.713], [11.504, 11.004, 2.381], [7.671, 8.076, 11.14], [3.163, 14.068, 5.194], [12.772, 13.817, 3.624], [4.678, 8.065, 6.038], [6.968, 4.417, 12.316], [11.247, 2.872, 3.513], [1.21, 8.081, 12.852], [9.162, 4.595, 4.357], [8.855, 9.332, 0.428], [2.682, 12.421, 2.327], [13.253, 1.377, 11.623], [1.488, 10.987, 10.463], [9.922, 9.111, 11.386], [12.39, 3.594, 6.148], [0.023, 9.722, 3.253], [2.191, 0.279, 11.262], [2.634, 9.259, 9.112]], "Sb": [[4.122, 13.651, 7.706], [11.728, 7.402, 3.925], [4.309, 3.799, 10.184], [13.999, 10.194, 7.293], [12.472, 6.959, 10.746], [6.941, 1.521, 4.87], [5.891, 10.733, 2.714], [4.884, 8.129, 9.984], [0.842, 4.355, 13.98], [14.316, 13.957, 0.412], [9.389, 12.445, 9.672], [10.239, 5.389, 13.29], [5.221, 4.972, 3.646], [0.395, 1.431, 9.431], [6.683, 0.557, 7.826], [5.835, 10.974, 9.947], [8.117, 2.665, 1.233], [0.128, 4.696, 2.357], [4.168, 2.113, 4.582], [2.061, 4.987, 7.9]], "Se": [[1.519, 11.023, 5.792], [9.478, 2.357, 7.316], [2.976, 9.237, 14.023], [4.131, 1.513, 1.987], [12.744, 3.522, 8.659], [8.665, 2.949, 13.068], [4.902, 3.953, 13.373], [6.973, 4.667, 5.609], [13.815, 2.227, 2.848], [10.911, 1.068, 11.012], [8.111, 10.177, 8.982], [7.415, 13.747, 10.518], [14.376, 9.748, 11.839], [6.679, 8.862, 4.882], [3.965, 3.273, 7.589], [7.774, 6.505, 13.314], [10.935, 5.695, 5.975], [12.387, 11.478, 4.54], [0.972, 11.689, 0.637], [6.485, 9.944, 12.377], [10.46, 5.229, 10.736], [10.65, 2.335, 1.179], [6.94, 4.163, 9.972], [6.444, 8.681, 1.105], [2.496, 6.494, 11.737], [0.859, 0.312, 5.901], [13.073, 3.077, 13.33], [3.441, 10.029, 3.183], [14.371, 12.092, 9.136], [13.665, 13.615, 12.418], [6.398, 13.507, 4.056], [4.746, 12.411, 0.718], [5.682, 6.901, 7.841], [8.918, 6.337, 2.583], [11.791, 13.136, 1.258], [10.392, 0.286, 4.002], [11.267, 8.819, 9.399], [11.434, 7.97, 12.965], [9.243, 10.522, 2.629], [14.112, 7.8, 4.81], [12.099, 5.421, 2.209], [5.26, 11.444, 6.825], [0.68, 8.119, 8.346], [4.49, 1.181, 10.648], [7.668, 0.197, 0.621], [1.257, 3.741, 10.213], [12.669, 9.158, 1.528], [14.237, 6.773, 14.229], [0.405, 4.328, 5.948], [12.078, 14.33, 7.513], [3.251, 6.128, 1.228], [2.257, 1.196, 13.495], [3.412, 6.422, 4.858], [8.346, 13.171, 6.923], [10.115, 11.376, 12.215], [2.916, 12.463, 11.685]]}}, "run_times": ["melt and quench on a learned NEP in LAMMPS, and an anneal on PET-MAD-S 1.6, 6 runs (96 to 104 atoms): 1,115 to 1,565 s each on 4 vCPUs (AMD EPYC).", "r²SCAN+rVV10 relaxation in VASP, 6 runs (96 to 104 atoms): 1,011 to 1,736 s each on 16 vCPUs (AMD EPYC).", "r²SCAN response to a field in VASP, with no result: 6,461 s on 16 vCPUs (AMD EPYC).", "r²SCAN+rVV10 elastic constants in VASP, 6 runs (96 to 104 atoms): 930 to 2,660 s each on 16 vCPUs (AMD EPYC).", "HSE06 levels in VASP, 4 runs (96 to 104 atoms): 178 to 525 s each on 16 vCPUs (AMD EPYC).", "r²SCAN optical spectrum in VASP, 4 runs (96 to 104 atoms): 549 to 644 s each on 16 vCPUs (AMD EPYC).", "r²SCAN response to a field in VASP, 3 runs (96 to 104 atoms): 2,567 to 5,834 s each on 16 vCPUs (AMD EPYC).", "r²SCAN+rVV10 force constants in VASP, 3 runs (96 to 104 atoms): 473 to 909 s each on 16 vCPUs (AMD EPYC, Intel Xeon)."]}